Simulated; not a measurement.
{"material": "amorphous Ti₀.₇Hf₀.₃O₂ on InGaAs₂", "family": "amorphous insulators on silicon, germanium and other cubic channels", "design": {"channel": "InGaAs2", "host": "Ti", "guest": "Hf", "share": 0.3, "nitrogen": 0}, "what": "one cell of amorphous Ti₀.₇Hf₀.₃O₂", "formula": "Hf10Ti24O68", "method": "Quenched from the melt with the learned potential PET-MAD, which also gave the vibrations, and relaxed with its cell in r²SCAN (our DFT code). The gap with vibrations is from one snapshot, so its difference from the gap at rest is noisy. A gap is at Γ. It passes over one filled level for every 20 anions, and up to as many empty ones that are spread over fewer than ten atoms. The number of empty levels that are passed over is 0 in r²SCAN, 0 in HSE06, and in dielectric-dependent PBE0 0 at rest and 2 in the snapshot. So those four gaps may not all end on the same level. With no empty level passed over in each, and the same filled ones, the gaps would be 3.17, 4.34, 4.78 and 4.40 eV. Our DFT code is version 0.2.0, and VASP is version 6.6.1, in our patched build r10. PET-MAD gives forces in two ways, as the gradient of its energy and by a quicker direct prediction, which needn't agree with it. This cell was quenched with the gradient, and the glasses in the method's own check against measurements with the direct forces. The optical permittivity is from r²SCAN in VASP.", "check_against_measurements": {"summary": "This method failed its check, against internal photoemission from one group on 12 channels and photoemission from seven groups on silicon. Between channels, a change in the insulator's conduction edge over the channel's valence edge was 0.68 eV off (root mean square), where 0.5 was allowed and predicting no change gives 0.70. A change of insulator was 0.69 eV off for electrons, against 0.64, and 0.87 for holes, against 0.92. Without silica, both were about twice as far off as predicting no change. Against internal photoemission, the conduction edges of insulators other than silica lay 0.5 eV too low on silicon, on average, and 0.5 eV too high on germanium. Barriers for holes were 0.7 eV too high on average, and Al₂O₃'s and HfO₂'s on silicon 0.9 to 2.3 eV too high. Nine of the alloy channels weren't compared, SiGe among them. The channel's gap, which the barrier for electrons subtracts, is unchecked, as are the density, the permittivity and the bonds.", "properties": {}}, "caveats": ["By our own rule, a cell is partly crystallised if its cations' strongest Bragg peak is over half a perfect crystal's. Glassy ones have 0.15 to 0.4 of it, and some lie between.", "The hybrid's gaps of these glasses can miss those of real films by about 2 eV either way. Silica's is 9.9 eV against a measured 8.9 (Afanas'ev and Stesmans, 2000)."], "quench_ps": 13.8, "partly_crystallised": false, "density_g_cm3": 5.087, "optical_permittivity_zz": 4.631, "gap_ev": {"r2scan": 3.166, "hse06": 4.338, "dielectric_dependent_pbe0": 4.778, "dielectric_dependent_pbe0_with_vibrations": 4.744}, "cations": {"Hf": {"anions_around": 6.3, "median_bond_angstrom": 2.1}, "Ti": {"anions_around": 5.417, "median_bond_angstrom": 1.942}}, "largest_force_left_ev_angstrom": 0.063, "structure_from_learned_potential": {"lattice_angstrom": [[11.024, 0.0, 0.0], [0.0, 11.024, 0.0], [0.0, 0.0, 11.024]], "sites_fractional": [["O", 0.6576, 0.1917, 0.9713], ["O", 0.0509, 0.8769, 0.6737], ["O", 0.6735, 0.7618, 0.0157], ["O", 0.9084, 0.6186, 0.054], ["Ti", 0.7153, 0.0202, 0.5633], ["Ti", 0.0316, 0.0517, 0.6418], ["O", 0.9605, 0.6922, 0.5014], ["Ti", 0.0018, 0.7071, 0.9528], ["O", 0.1831, 0.8647, 0.4597], ["O", 0.2753, 0.2631, 0.2275], ["Hf", 0.3655, 0.3602, 0.7174], ["O", 0.1942, 0.2608, 0.0266], ["Ti", 0.3202, 0.0768, 0.8187], ["O", 0.7231, 0.7902, 0.7496], ["O", 0.6569, 0.9836, 0.3932], ["Hf", 0.6176, 0.1488, 0.3255], ["Ti", 0.3011, 0.693, 0.1369], ["Ti", 0.2137, 0.8673, 0.6417], ["O", 0.9342, 0.3492, 0.5761], ["Ti", 0.644, 0.4487, 0.2526], ["O", 0.4099, 0.6332, 0.0037], ["Ti", 0.9202, 0.3562, 0.7379], ["O", 0.8058, 0.3968, 0.1012], ["Hf", 0.8883, 0.7757, 0.6483], ["O", 0.7394, 0.7367, 0.5274], ["O", 0.0102, 0.1138, 0.4943], ["O", 0.4823, 0.21, 0.426], ["O", 0.3983, 0.1138, 0.986], ["O", 0.4539, 0.1373, 0.7537], ["O", 0.9884, 0.1657, 0.7571], ["O", 0.7181, 0.2939, 0.2815], ["O", 0.498, 0.7354, 0.7895], ["O", 0.3803, 0.3802, 0.9814], ["Hf", 0.1986, 0.4461, 0.9666], ["O", 0.5479, 0.341, 0.7495], ["O", 0.6977, 0.0756, 0.1626], ["O", 0.2902, 0.504, 0.8162], ["O", 0.4864, 0.7175, 0.5038], ["O", 0.5209, 0.3697, 0.1485], ["O", 0.2388, 0.101, 0.4002], ["Ti", 0.0896, 0.1988, 0.8955], ["Ti", 0.1689, 0.4636, 0.2882], ["Hf", 0.0831, 0.7285, 0.3663], ["Hf", 0.3998, 0.561, 0.4437], ["O", 0.8474, 0.502, 0.7505], ["O", 0.1649, 0.0369, 0.1845], ["O", 0.1523, 0.6336, 0.9472], ["Ti", 0.5451, 0.8613, 0.4216], ["O", 0.7534, 0.1649, 0.4762], ["Ti", 0.3247, 0.2476, 0.4223], ["Ti", 0.3809, 0.2488, 0.0992], ["O", 0.3102, 0.4143, 0.3767], ["O", 0.2494, 0.5296, 0.1445], ["O", 0.1643, 0.0413, 0.9254], ["O", 0.3934, 0.4951, 0.6017], ["O", 0.1884, 0.8074, 0.2186], ["O", 0.0783, 0.3251, 0.3453], ["O", 0.4104, 0.9296, 0.3608], ["Ti", 0.6207, 0.8219, 0.8763], ["Hf", 0.0937, 0.2177, 0.1824], ["O", 0.2433, 0.2311, 0.8081], ["O", 0.624, 0.5026, 0.9142], ["O", 0.2281, 0.6154, 0.3817], ["Hf", 0.8034, 0.2159, 0.102], ["O", 0.5564, 0.4912, 0.3765], ["O", 0.054, 0.3728, 0.8609], ["O", 0.0581, 0.4084, 0.1301], ["O", 0.8618, 0.9541, 0.599], ["Hf", 0.3176, 0.7069, 0.8438], ["Ti", 0.1625, 0.9286, 0.0517], ["O", 0.9708, 0.1835, 0.0234], ["O", 0.6571, 0.7656, 0.3059], ["O", 0.9165, 0.7822, 0.2942], ["O", 0.9218, 0.1836, 0.2477], ["O", 0.1966, 0.0463, 0.6607], ["O", 0.2831, 0.8185, 0.0055], ["Ti", 0.2503, 0.9603, 0.3328], ["O", 0.6939, 0.0903, 0.7075], ["O", 0.2359, 0.7113, 0.6808], ["Ti", 0.5983, 0.7184, 0.6368], ["O", 0.7658, 0.2991, 0.7821], ["Ti", 0.8106, 0.6959, 0.3749], ["O", 0.0214, 0.8582, 0.0187], ["O", 0.0319, 0.5671, 0.2885], ["O", 0.6275, 0.562, 0.6547], ["O", 0.5166, 0.9007, 0.1247], ["O", 0.6051, 0.5765, 0.1432], ["Ti", 0.5822, 0.7494, 0.1588], ["Ti", 0.6849, 0.456, 0.7708], ["Ti", 0.6156, 0.1879, 0.8075], ["Ti", 0.556, 0.0472, 0.0604], ["O", 0.9459, 0.7132, 0.8061], ["Hf", 0.9159, 0.2446, 0.4284], ["O", 0.2916, 0.2777, 0.5758], ["O", 0.797, 0.5439, 0.2975], ["O", 0.3145, 0.898, 0.7816], ["O", 0.5779, 0.9068, 0.5826], ["O", 0.4833, 0.1432, 0.1898], ["Ti", 0.5082, 0.4936, 0.0264], ["O", 0.4254, 0.7019, 0.2373], ["Ti", 0.9167, 0.5035, 0.1634], ["O", 0.5882, 0.9782, 0.9016]]}, "structure_after_r2scan": {"lattice_angstrom": [[10.686, -0.015, -0.486], [-0.015, 11.288, -0.129], [-0.486, -0.129, 10.906]], "sites_fractional": [["O", 0.659, 0.1936, 0.9558], ["O", 0.0615, 0.8813, 0.6878], ["O", 0.6812, 0.7571, 0.02], ["O", 0.8798, 0.6004, 0.0436], ["Ti", 0.717, 0.014, 0.5593], ["Ti", 0.0243, 0.0519, 0.637], ["O", 0.9769, 0.6924, 0.5043], ["Ti", 0.9846, 0.6957, 0.9643], ["O", 0.1752, 0.8772, 0.4577], ["O", 0.2899, 0.2809, 0.232], ["Hf", 0.3413, 0.3709, 0.7401], ["O", 0.1984, 0.2576, 0.0301], ["Ti", 0.3194, 0.0775, 0.8089], ["O", 0.7458, 0.7898, 0.7549], ["O", 0.6341, 0.9863, 0.3863], ["Hf", 0.6188, 0.1553, 0.3317], ["Ti", 0.2893, 0.6937, 0.1384], ["Ti", 0.2198, 0.8756, 0.6408], ["O", 0.935, 0.3618, 0.571], ["Ti", 0.6512, 0.4472, 0.2694], ["O", 0.4293, 0.6511, 0.0156], ["Ti", 0.9082, 0.3671, 0.7294], ["O", 0.8024, 0.3833, 0.1164], ["Hf", 0.9092, 0.7678, 0.6554], ["O", 0.7515, 0.7126, 0.5353], ["O", 0.0078, 0.1171, 0.4932], ["O", 0.4816, 0.2048, 0.4331], ["O", 0.3983, 0.1158, 0.9775], ["O", 0.4549, 0.1258, 0.7451], ["O", 0.9773, 0.169, 0.7445], ["O", 0.7312, 0.3038, 0.3226], ["O", 0.51, 0.7396, 0.7857], ["O", 0.3766, 0.3812, 0.9659], ["Hf", 0.1874, 0.4501, 0.9843], ["O", 0.5264, 0.3415, 0.7454], ["O", 0.6986, 0.0909, 0.1657], ["O", 0.2629, 0.5359, 0.8444], ["O", 0.4808, 0.7221, 0.4936], ["O", 0.5286, 0.3672, 0.1476], ["O", 0.2104, 0.1179, 0.365], ["Ti", 0.0851, 0.1992, 0.8893], ["Ti", 0.1886, 0.46, 0.2932], ["Hf", 0.0993, 0.7202, 0.374], ["Hf", 0.4179, 0.5503, 0.4854], ["O", 0.8277, 0.5074, 0.7466], ["O", 0.1622, 0.0284, 0.1597], ["O", 0.1268, 0.6222, 0.0195], ["Ti", 0.5315, 0.8518, 0.3939], ["O", 0.7651, 0.1509, 0.4788], ["Ti", 0.3196, 0.2469, 0.4306], ["Ti", 0.3839, 0.2534, 0.0967], ["O", 0.3269, 0.4115, 0.4018], ["O", 0.2831, 0.5227, 0.157], ["O", 0.1499, 0.0384, 0.9042], ["O", 0.3574, 0.5069, 0.6379], ["O", 0.1847, 0.8008, 0.2238], ["O", 0.0917, 0.3303, 0.3517], ["O", 0.3911, 0.9405, 0.3553], ["Ti", 0.6396, 0.8237, 0.8768], ["Hf", 0.1079, 0.2115, 0.1912], ["O", 0.2334, 0.2299, 0.8077], ["O", 0.6123, 0.505, 0.9081], ["O", 0.2516, 0.6118, 0.3916], ["Hf", 0.8093, 0.2107, 0.0904], ["O", 0.5664, 0.4914, 0.3892], ["O", 0.0435, 0.3728, 0.8617], ["O", 0.0649, 0.4032, 0.1314], ["O", 0.8673, 0.9427, 0.5915], ["Hf", 0.3316, 0.7116, 0.8373], ["Ti", 0.1477, 0.9277, 0.0224], ["O", 0.9719, 0.18, 0.0168], ["O", 0.6605, 0.7648, 0.3043], ["O", 0.9243, 0.7705, 0.2921], ["O", 0.9316, 0.1832, 0.2456], ["O", 0.2011, 0.0493, 0.6547], ["O", 0.2626, 0.8064, 0.9935], ["Ti", 0.2292, 0.9634, 0.3229], ["O", 0.6954, 0.0828, 0.7046], ["O", 0.2465, 0.7208, 0.6681], ["Ti", 0.612, 0.7266, 0.6267], ["O", 0.7501, 0.3068, 0.7562], ["Ti", 0.8181, 0.6933, 0.3738], ["O", 0.9982, 0.8552, 0.0035], ["O", 0.0481, 0.5645, 0.2824], ["O", 0.5926, 0.5615, 0.6364], ["O", 0.5224, 0.9025, 0.1196], ["O", 0.6104, 0.573, 0.154], ["Ti", 0.5741, 0.7426, 0.1443], ["Ti", 0.6622, 0.4607, 0.7582], ["Ti", 0.6149, 0.1919, 0.7906], ["Ti", 0.5535, 0.0442, 0.0579], ["O", 0.9851, 0.6865, 0.8027], ["Hf", 0.9142, 0.2526, 0.422], ["O", 0.2924, 0.2776, 0.5857], ["O", 0.8111, 0.5421, 0.3019], ["O", 0.3255, 0.9035, 0.7884], ["O", 0.5898, 0.8909, 0.5679], ["O", 0.478, 0.1429, 0.188], ["Ti", 0.5091, 0.496, 0.0282], ["O", 0.4267, 0.7338, 0.2393], ["Ti", 0.9191, 0.4995, 0.162], ["O", 0.6019, 0.9724, 0.909]]}, "run_times": ["r²SCAN and HSE06 on the channel's crystal in our DFT code (8 atoms): 279 s on 16 vCPUs (AMD EPYC).", "melt and quench of the insulator on the channel with PET-MAD, 10 runs (241 atoms): 1,043 to 1,632 s each on 16 vCPUs (AMD EPYC).", "r²SCAN relaxation of the stack in our DFT code, 10 runs (241 atoms): 284 to 987 s each on 16 vCPUs (AMD EPYC, Intel Xeon).", "melt, quench and vibrations of the glass with PET-MAD, on its energy's gradient, 6 runs (102 atoms): 4,078 to 4,319 s each on 4 vCPUs (AMD EPYC).", "r²SCAN relaxation of the glass in our DFT code, 6 runs (102 atoms): 180 to 432 s each on 16 vCPUs (AMD EPYC).", "levels of the glass in our DFT code, once with HSE06 and twice with dielectric-dependent PBE0, 6 runs (102 atoms): 377 to 1,117 s each on 16 vCPUs (AMD EPYC, Intel Xeon)."]}